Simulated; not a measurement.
{"formula": "Sc2Ru2Ga", "space_group": "Immm", "property": "electric field gradients and quadrupole couplings", "method": {"name": "r²SCAN", "program": "dft", "known_error": "In our tests on 74 crystals, 83 quadrupole couplings of various elements lay typically 10% from the measured ones, and within 25% four times in five, though small ones can be far off."}, "notes": ["The gradients are for atoms at rest. Vzz is the tensor's principal value of largest size. A coupling is the size of eQVzz/h, for the isotope's tabulated quadrupole moment Q (Stone, IAEA, INDC(NDS)-0833, 2021)."], "caution": "Some of these results are doubtful; see the notes after them.", "values": {"sites": {"Sc": {"Vzz_1e21_V_per_m2": -3.59, "asymmetry": 0.18, "isotope": "45Sc", "quadrupole_coupling_size_MHz": 19.1, "highest_NQR_line_MHz": 4.07}, "Ru": {"Vzz_1e21_V_per_m2": -9.12, "asymmetry": 0.31, "isotope": "101Ru", "quadrupole_coupling_size_MHz": 101, "highest_NQR_line_MHz": 29.9}, "Ga": {"Vzz_1e21_V_per_m2": 14.2, "asymmetry": 0.61, "Vzz_axis": "along c", "isotope": "69Ga", "quadrupole_coupling_size_MHz": 58.6, "highest_NQR_line_MHz": 31.1}}}, "structure": {"cell": {"a": 4.108, "b": 5.514, "c": 7.737}, "sites": [["Sc", "4i", 0, 0, 0.2913], ["Ru", "4g", 0, 0.2772, 0], ["Ga", "2b", 0, 0.5, 0.5]], "relaxed_in": "r²SCAN", "starting_structure": "a calculated one from the Alexandria database"}, "ground_state": {"method": "r²SCAN", "program": "dft", "energy_above_hull_meV_per_atom": 86, "magnetic_order": "none"}, "notes_on_the_results": {"notes": ["By Löwdin's projections, Ga's p orbital along the axis of Vzz holds 0.71 electrons, and the two across it 0.88 each on average. These counts move charge from anions to cations, so they compare only between sites with like neighbours, and to about 0.03 electron. In our tests an imbalance of under 0.2 electron followed the gradient poorly.", "At Sc and Ru, a coarser mesh of k-points may change the gradient by up to a quarter, or by 0.04 × 10²¹ V/m² where it is small."]}, "run_times": {"this_property": ["r²SCAN single point with electric field gradients (5 atoms, 4,800 k-points): 15 s on 16 vCPUs (AMD EPYC).", "r²SCAN single point with electric field gradients (5 atoms, 2,304 k-points): 28 s on 4 vCPUs (AMD EPYC).", "r²SCAN single point (5 atoms, 1,152 k-points): 24 s on 4 vCPUs (AMD EPYC).", "Together these used 7.5 vCPU-minutes."]}}